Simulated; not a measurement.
{"series": "A molecule breaks one of a surface atom's bonds (the proton's relay: none; the surface: amorphous SiO₂ with 4.1 OH per nm²; the site: 1; the bond: to *O (a back bond); the atom's end groups: Cl₃; the atom's bonds to the solid: 1; the earlier steps: 2 × HCl)", "what_changes": "the etchant", "about": "These values are gathered from the members' own records, and the series may have further members that aren't given here. A pair of members is compared in the methods that have both. The methods disagree on it if two put it in opposite orders, each by more than any stated margin, and it's otherwise too close to tell if one is within that margin. Signs are counted likewise. A percentage is null where the mean size is within the margin. Agreement between methods doesn't show that they're right.", "quantities": [{"quantity": "the adsorption energy, in eV"}, {"quantity": "the reaction energy, in eV", "methods_and_checks": [{"for": ["Cl₂", "HF"], "about": "Plane-wave PAW DFT on slabs in VASP 6.6.1, with no zero-point terms. A learned potential proposed the structures, r²SCAN+rVV10 converged them, and any other method is a single point on those. Where 17 saddles from the same search were set against experiments, mostly for small molecules on silicon and metals, r²SCAN+rVV10's energy from the gas was off by 0.38 eV on average (70% of their mean size), and too low in 16. Against seven measured activation energies of eliminations from silanes, halodisilanes and germanes in the gas, r²SCAN+rVV10 with zero-point terms was off by 0.18 eV on average (8%), and missed our mark on the changes between like reactions (0.28 eV off, or about 100% of their mean size). On those molecules ωB97M-V (7%) and CCSD(T) (5%) met our marks. The highest step of one atom's removal didn't predict the measured activation energies of eight whole etches of Si and SiO₂, and missed our mark. Three of those, all by halogens or their atoms, had a stage for which no path to a stable product was found, and the other five were off by 0.8 eV on average (about 80%). These checks, and any counts of repeated searches, are from calculations in our DFT code, another code. The quickest 26 of 28 steps that were searched afresh in both codes had the same sort of outcome, though in one a search found only a part of the path. Their r²SCAN+rVV10 barriers and other energies differed by a mean 0.018 eV (under 2%), and by at most 0.05 eV but for two reaction energies (0.13 and 0.28 eV), whose searches probably found different products. The other 2 weren't compared. RPBE has no dispersion term, so can put a state that dispersion binds, as it does a large adsorbed molecule, far too high. The methods' agreement is therefore also counted without it. A value “on a cluster” is a hybrid's on the slab, corrected to the named method on a cluster that is cut from it, and so isn't independent of that hybrid's."}, {"for": ["HCl"], "about": "Plane-wave PAW DFT on slabs in VASP 6.6.1, with no zero-point terms. A learned potential proposed the structures, r²SCAN+rVV10 converged them, and any other method is a single point on those. Where 17 saddles from the same search were set against experiments, mostly for small molecules on silicon and metals, r²SCAN+rVV10's energy from the gas was off by 0.38 eV on average (70% of their mean size), and too low in 16. Against seven measured activation energies of eliminations from silanes, halodisilanes and germanes in the gas, r²SCAN+rVV10 with zero-point terms was off by 0.18 eV on average (8%), and missed our mark on the changes between like reactions (0.28 eV off, or about 100% of their mean size). On those molecules ωB97M-V (7%) and CCSD(T) (5%) met our marks. The highest step of one atom's removal didn't predict the measured activation energies of eight whole etches of Si and SiO₂, and missed our mark. Three of those, all by halogens or their atoms, had a stage for which no path to a stable product was found, and the other five were off by 0.8 eV on average (about 80%). These checks, and any counts of repeated searches, are from calculations in our DFT code, another code. The quickest 26 of 28 steps that were searched afresh in both codes had the same sort of outcome, though in one a search found only a part of the path. Their r²SCAN+rVV10 barriers and other energies differed by a mean 0.018 eV (under 2%), and by at most 0.05 eV but for two reaction energies (0.13 and 0.28 eV), whose searches probably found different products. The other 2 weren't compared. RPBE has no dispersion term, so can put a state that dispersion binds, as it does a large adsorbed molecule, far too high. The methods' agreement is therefore also counted without it."}], "members": [{"member": "Cl₂", "note": "Its own record lists a doubt. It's to the lowest product found. The path's own is +1.43 eV in r²SCAN+rVV10.", "r²SCAN+rVV10": 1.33, "HSE06-D3(BJ)": 1.39, "rev-vdW-DF2": 1.26, "RPBE": 1.0}, {"member": "HCl", "note": "Its own record lists a doubt.", "r²SCAN+rVV10": 0.25, "HSE06-D3(BJ)": 0.29, "rev-vdW-DF2": 0.19, "RPBE": -0.12}, {"member": "HF", "note": "Its own record lists a doubt. It's to the lowest product found. The path's own is -0.10 eV in r²SCAN+rVV10.", "r²SCAN+rVV10": -0.29, "HSE06-D3(BJ)": -0.14, "rev-vdW-DF2": -0.26, "RPBE": -0.6}], "agreement": {"margin": 0.03, "all methods but RPBE": {"on_each_member's_sign": {"agree": 3, "disagree": 0}, "on_each_pair's_order": {"agree": 3, "disagree": 0}}, "all methods": {"on_each_member's_sign": {"agree": 2, "disagree": 1}, "on_each_pair's_order": {"agree": 3, "disagree": 0}}, "HSE06-D3(BJ) against r²SCAN+rVV10": {"on_each_member's_sign": {"agree": 3, "disagree": 0}, "on_each_pair's_order": {"agree": 3, "disagree": 0}, "mean_difference": 0.0833, "mean_absolute_difference_as_percent_of_the_mean_size": 13.4, "mean_absolute_difference_in_changes_between_members_as_percent_of_their_mean_size": 6.8}, "rev-vdW-DF2 against r²SCAN+rVV10": {"on_each_member's_sign": {"agree": 3, "disagree": 0}, "on_each_pair's_order": {"agree": 3, "disagree": 0}, "mean_difference": -0.0333, "mean_absolute_difference_as_percent_of_the_mean_size": 8.6, "mean_absolute_difference_in_changes_between_members_as_percent_of_their_mean_size": 6.2}, "RPBE against r²SCAN+rVV10": {"on_each_member's_sign": {"agree": 2, "disagree": 1}, "on_each_pair's_order": {"agree": 3, "disagree": 0}, "mean_difference": -0.337, "mean_absolute_difference_as_percent_of_the_mean_size": 54.0, "mean_absolute_difference_in_changes_between_members_as_percent_of_their_mean_size": 3.7}}}]}